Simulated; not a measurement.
{"formula": "NaTl3Pa2Te6", "space_group": "C2/m", "property": "electric field gradients and quadrupole couplings", "method": {"name": "r²SCAN+rVV10", "program": "dft", "known_error": "In our tests on 74 crystals, none a known magnet or with a U, 83 quadrupole couplings lay typically 10% from the measured ones, but small ones can be far off, and in four salts with nearly degenerate d orbitals Fe's Mössbauer splittings were mostly 1.6 to 3 times too large."}, "notes": ["The gradients are for atoms at rest. Vzz is the tensor's principal value of largest size. A coupling is the size of eQVzz/h, for the isotope's tabulated quadrupole moment Q (Stone, IAEA, INDC(NDS)-0833, 2021). A site's number counts its element's sites in the structure's order.", "Spin–orbit coupling is left out, which can move the gradients at and beside Tl, Pa and Te. In our tests it moved some heavy elements' by next to nothing, and Bi's in Bi₂Se₃ by over half.", "We haven't compared a gradient at Tl1 and Tl2 with measurement, so the known error doesn't cover it.", "The gradients are those of the magnetic state, whose order, uneven filling of the orbitals or slight distortion can give a site a gradient or an asymmetry that the structure's symmetry forbids. Where it makes a site's atoms differ, the largest is given. An NQR line leaves out the hyperfine field of that order, which would split it.", "The remaining notes are on the crystal's structure and ground state.", "Few compounds of Pa have been made, so a missing competing phase is likelier than usual.", "A partly filled 5f shell has several states in r²SCAN, and a calculation can end in one that is up to 0.1 eV per atom above the lowest, with another gap and another ranking of the magnetic orders.", "With moments on an open 5f shell, the gap in r²SCAN+rVV10 was typically one to two thirds of HSE06's in our tests, both without spin–orbit coupling, which may narrow them.", "With spin–orbit coupling a gap in r²SCAN+rVV10 is usually too narrow, so it needn't be nearer the real one than the gap without.", "r²SCAN+rVV10 can choose the wrong magnetic order, or give one to a crystal that really has none."], "caution": "The crystal's structure or ground state is in some doubt; see the notes after the results.", "values": {"sites": {"Na": {"Vzz_1e21_V_per_m2": 0.49, "asymmetry": 0.15, "Vzz_axis": "along a", "isotope": "23Na", "quadrupole_coupling_size_MHz": 1.24, "highest_NQR_line_MHz": 0.62}, "Tl1": {"Vzz_1e21_V_per_m2": 14.6, "asymmetry": 0.25}, "Tl2": {"Vzz_1e21_V_per_m2": -8.97, "asymmetry": 0.32}, "Pa": {"Vzz_1e21_V_per_m2": null}, "Te1": {"Vzz_1e21_V_per_m2": 3.59, "asymmetry": 0.44}, "Te2": {"Vzz_1e21_V_per_m2": 4.83, "asymmetry": 0.47}, "Te3": {"Vzz_1e21_V_per_m2": 5.42, "asymmetry": 0.72}}}, "structure": {"cell": {"a": 20.767, "b": 4.505, "c": 9.571, "beta": 108.67}, "sites": [["Na", "2a", 0, 0, 0], ["Tl", "2c", 0, 0, 0.5], ["Tl", "4i", 0.3447, 0, 0.1754], ["Pa", "4i", 0.3368, 0, 0.6805], ["Te", "4i", 0.17, 0, 0.1032], ["Te", "4i", 0.1749, 0, 0.5572], ["Te", "4i", 0.4856, 0, 0.7544]], "relaxed_in": "r²SCAN+rVV10", "starting_structure": "a calculated one from the Alexandria database"}, "ground_state": {"method": "r²SCAN+rVV10", "program": "dft", "energy_above_hull_meV_per_atom": 38, "magnetic_order": "antiferromagnetic"}, "notes_on_the_results": {"notes": ["In 10²¹ V/m², Vzz comes out as −9.67 (asymmetry 0.45) at Pa. That isn't given as a value, since the f shell may be partly filled, and this calculation can't be relied on for which of its orbitals are filled.", "The remaining notes are on the crystal's structure and ground state.", "The ground state's moments on protactinium are the spins alone, without the orbital moments that spin–orbit coupling brings. The real moments on protactinium, and their order, may be quite different, or they may vanish.", "The ground state's band edges weren't searched for again with spin–orbit coupling, so its gap with that may be too wide."]}, "run_times": {"this_property": ["r²SCAN+rVV10 single point with electric field gradients (24 atoms, 48 k-points, spin-polarised): 16 min on 32 vCPUs (Intel Xeon)."]}}